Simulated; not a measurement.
{"formula": "KSrNbSe4", "space_group": "P2_1/m", "property": "spin–orbit splittings at the band edges", "method": {"name": "r²SCAN with spin–orbit coupling", "program": "dft", "known_error": "In our tests on 11 semiconductors with no atom heavier than tellurium, r²SCAN's split-off energies were typically 5% under the measured ones (in Carrier and Wei, arXiv:cond-mat/0403409), while its gaps are usually too narrow, and its spin splittings have had only one test against measurement (Sakano et al., arXiv:1205.3005)."}, "notes": ["The bands, and so the gap, were made self-consistent with spin–orbit coupling, with no atom moved.", "The crystal has an inversion, which with time reversal keeps every level twofold, so no band's spins are split.", "Coordinates of k are in the reciprocal axes of the conventional cell.", "The remaining notes are on the crystal's structure and ground state.", "The gap in r²SCAN+rVV10 is typically 20 to 30% too narrow, by our tests."], "structure": {"cell": {"a": 7.156, "b": 7.106, "c": 8.966, "beta": 107.79}, "sites": [["K", "2e", 0.2296, 0.25, 0.4329], ["Sr", "2e", 0.2707, 0.25, 0.9483], ["Nb", "2e", 0.7132, 0.25, 0.8065], ["Se", "2e", 0.9037, 0.25, 0.077], ["Se", "2e", 0.9153, 0.25, 0.6377], ["Se", "4f", 0.4905, 0.5115, 0.757]], "relaxed_in": "r²SCAN+rVV10", "starting_structure": "a calculated one from the Alexandria database"}, "values": {"r²SCAN_gap_without_the_coupling_eV": 1.86, "r²SCAN_gap_with_the_coupling_eV": 1.85, "valence_top_at": "near k = (0.38, 0, 0.25)", "conduction_bottom_at": "Γ", "valence_spin_splitting_meV": 0, "valence_spin_splitting_coefficient_α_eV_Å": 0, "conduction_spin_splitting_meV": 0, "conduction_spin_splitting_coefficient_α_eV_Å": 0}, "ground_state": {"method": "r²SCAN+rVV10", "program": "dft", "energy_above_hull_meV_per_atom": 21, "magnetic_order": "none"}, "notes_on_the_results": {"notes": ["Without the coupling, neither edge is a threefold level that lies clear of the other bands, so no split-off energy is given."]}, "run_times": {"this_property": ["r²SCAN single point (14 atoms, 24 k-points): 14 s on 4 vCPUs (Intel Xeon).", "r²SCAN single point (14 atoms, 96 k-points): 19 s on 16 vCPUs (Intel Xeon).", "r²SCAN single point with band energies (14 atoms, 24 k-points, bands at 74 k-points): 17 s on 16 vCPUs (Intel Xeon).", "r²SCAN single point with band energies, 2 runs (14 atoms, 24 k-points): 17 s (bands at 10 k-points) and 21 s (bands at 16 k-points) on 4 vCPUs (Intel Xeon).", "r²SCAN+SOC single point with band energies (14 atoms, 24 k-points, with a search for the band edges over many further k-points): 33 s on 16 vCPUs (Intel Xeon).", "Together these used 22 vCPU-minutes."]}}